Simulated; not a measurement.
{"formula": "V4NiGaC2", "space_group": "P-6m2", "property": "magnetic ground state among collinear orders", "method": {"name": "r²SCAN", "program": "dft", "known_error": "On metals of V to Ni other than oxides and halides in our tests, it told rightly whether a magnet has a net moment or is an antiferromagnet in 82 of 96, made strong magnets' net moments 14% too large on average, and gave moments to 13 of 22 that have no magnetic order. Its competing phases and elements may have used any of our builds. Put on one zero, their energies agreed within 0.13 meV per atom in nine of ten, but about one magnetic run in fifty ended in another state."}, "notes": ["The moments are spins alone, and a site's is that within a sphere whose radius is about 0.4 of its atom's shortest bond.", "A label such as V2 counts that element's sites, in the structure's order.", "Moments that are too large can reverse the polarisation's sign, as they do in iron.", "In our tests r²SCAN made most magnetic metals' net moments too large, a few by over half. A weak moment can be several times too large, and even a large one may not be real."], "caution": "Some of these results are doubtful; see the notes after them.", "structure": {"cell": {"a": 2.878, "c": 12.558}, "sites": [["V", "2g", 0, 0, 0.3318], ["V", "2h", "1/3", "2/3", 0.1532], ["Ni", "1a", 0, 0, 0], ["Ga", "1d", "1/3", "2/3", 0.5], ["C", "2i", "2/3", "1/3", 0.2424]], "relaxed_in": "r²SCAN", "starting_structure": "a calculated one from the Open Quantum Materials Database"}, "values": {"magnetic_order": "ferromagnetic", "kind_of_order_is_decided_in_this_method": false, "net_moment_μB_per_formula_unit": 0.25, "magnetisation_T": 0.032, "site_moments_μB": {"V2": 0.03, "Ni": 0.19}, "spin_polarisation_at_fermi_level_percent": -7, "list_of_orders": [{"order": "parallel spins", "energy_meV_per_magnetic_atom": 0}, {"order": "spins opposed in all of the Ni–Ni pairs at 12.56 Å", "energy_meV_per_magnetic_atom": 0.4}, {"order": "no moments", "energy_meV_per_magnetic_atom": 1.4}]}, "ground_state": {"method": "r²SCAN", "program": "dft", "energy_above_hull_meV_per_atom": 64}, "notes_on_the_results": {"notes": ["By their coarse meshes of k-points, the list's energies can be several meV off.", "The polarisation is averaged over about 0.1 eV, and is negative since it favours the minority spin.", "The magnetic order is undecided, since the lowest states are too close to rank with confidence. The values are for one of them. DFT often gives a metal weak moments that the real one lacks, so this one's may not be real.", "This is the lowest state found from ten collinear starts. The list's distances and energies, per Ni, are from rougher runs with fewer k-points, on the structure relaxed from parallel spins. With the full k-points, and relaxed only where that promised a gain, the best other state lies 0.3 meV per Ni higher."]}}